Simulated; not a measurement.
{"formula": "PbInPuBr6", "space_group": "P-31c", "property": "magnetic ordering temperature, exchange couplings and magnons", "method": {"name": "r²SCAN+U (U = 1 eV on Pu) fit to collinear orders' energies, with a classical Monte Carlo", "program": "The DFT code and UppASD 6.0.2", "known_error": "Our tests had too few crystals with such spins to give its error."}, "notes": ["These values belong to the calculated collinear order, which may well not be the real one, and another order would have others.", "The couplings are from the energies of collinear orders, with the relaxed crystal held. 9 runs were made, in cells of up to 36 atoms. The k-meshes have 9 to 18 points. The order's distortion, which is averaged out of the structure, is left out of these runs too. It lowers the calculated order, so the model can understate that order's stability and its ordering temperature.", "The remaining notes are on the crystal's structure and ground state.", "r²SCAN+U can choose the wrong magnetic order, or give one to a crystal that really has none."], "caution": "Some of these results are doubtful; see the notes after them.", "structure": {"cell": {"a": 7.678, "c": 13.812}, "sites": [["Pb", "2c", "1/3", "2/3", 0.25], ["In", "2b", 0, 0, 0], ["Pu", "2d", "2/3", "1/3", 0.25], ["Br", "12i", 0.0141, 0.368, 0.6303]], "relaxed_in": "r²SCAN+U (U = 1 eV on Pu)", "starting_structure": "a calculated one from the Alexandria database"}, "values": {"curie_temperature_K": null}, "ground_state": {"method": "r²SCAN+U", "program": "dft", "energy_above_hull_meV_per_atom": 12, "magnetic_order": "ferromagnetic", "kind_of_order_is_decided_in_this_method": false}, "notes_on_the_results": {"notes": ["The fit is too poor for any of the figures below to be given as a value. Such a misfit comes from couplings of more than two spins, from orbitals that are filled differently in different orders, or from longer couplings than could be fitted.", "They are fitted to E = −Σ J e·e over pairs of unit vectors, so a positive J favours parallel spins. There are 2 couplings, out to 8.2 Å, which take in those of longer bonds. Of the couplings, 1 is too small to tell from none, and taken as none. The fit misses the energies by 0.01 meV per spin, where those energies span 0.05 meV per spin. The spins are Pu 5.0 μB, by the orders' net moments. Spin–orbit coupling is left out, and the functional describes the f moments of Pu badly, so what follows may be far from the truth.", "No coupling reaches 0.01 meV, so its spins are as good as free, and there are no values.", "The remaining notes are on the crystal's structure and ground state.", "The ground state's moments on plutonium are the spins alone, without the orbital moments that spin–orbit coupling brings. The real moments on plutonium, and their order, may be quite different, or they may vanish.", "The magnetic order is undecided, since the lowest states are too close to rank with confidence. The spins lie 7.7 Å or more apart and hardly couple, so they would be paramagnetic at all but the lowest temperatures.", "The gap depends on the order: in r²SCAN+U and on the same k-points, another state, with opposed spins and no net moment, has a gap that is 0.10 eV wider.", "An order of the f orbitals shifts atoms by up to 0.02 Å, which is averaged out in the structure that is given."]}, "run_times": {"this_property": ["r²SCAN+U single point, 2 runs (18 atoms, 18 k-points, spin-polarised): 2.2 to 3.1 min each on 4 vCPUs (Intel Xeon).", "r²SCAN+U single point, 7 runs (36 atoms, spin-polarised): from 31 s to 1.8 min (both of those: 9 k-points) on 16 vCPUs, summing to 7.4 min.", "Together these used 2.3 vCPU-hours."]}}